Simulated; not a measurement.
{"material": "monolayer MoS₂ on CuZn(110)", "family": "contacts to monolayer semiconductors", "design": {"channel": "MoS2", "contact": "CuZn", "face": null}, "system": "monolayer MoS₂ on CuZn(110)", "channel": "MoS₂", "contact": "CuZn", "contact_structure": "B2", "contact_face": "(110)", "method": "One unstrained sheet on a slab of the contact, relaxed in r²SCAN+rVV10 by our DFT code, with 0.1 eV of Gaussian smearing, from a structure that the learned potential PET-MAD had chosen and relaxed. The free sheet's HSE06 band edges, with spin–orbit shifts from r²SCAN in VASP, are placed by the electrostatic potential at the sheet's innermost atoms. The values are the cells' weighted mean.", "check_against_measurements": {"summary": "Against published spectra of 18 monolayers on clean conductors (such as those of Bruix et al.), hole barriers were 0.20 eV off (root mean square, and 0.64 at worst), and the change from one channel to another 0.13 eV off, while three monolayer transistors' electron barriers (Xing et al. and Liu et al.) were 0.16 to 0.63 eV under the calculated ones. The change from one contact to another is much less sure: in those spectra it was 0.23 eV off, no better than predicting no change (0.20), and in devices, mostly of thicker flakes that were calculated as one sheet, it was 0.34 eV off against 0.42, a gain that rests on one laboratory's series, with only 5 of 14 large calculated changes measured at half their size or more. One more measured contact gave no result, as its relaxation didn't settle. A later comparison, with one spectrum each of MoSSe, WSSe, PtTe₂, phosphorene, arsenene and PbI₂ (such as that of Sakano et al.), was worse: their hole barriers were 0.38 eV off (0.73 for phosphorene), and a change of channel 0.41 eV, against 0.73 for predicting none. Beyond those, only the dichalcogenides of Mo and W, PtSe₂, InSe and GaSe were compared. The other properties, the metallic compounds and most of the other contacts weren't.", "properties": {"electron barrier": {"bar": "missed, with an error of 0.23 eV in a change of contact in spectra, against 0.20 for predicting no change, though it met the bar in devices and, over all the spectra, for a change of channel", "least_change_taken_as_resolved": "0.45 eV"}, "hole barrier": {"bar": "missed, with an error of 0.23 eV in a change of contact in spectra, against 0.20 for predicting no change, though it met the bar in devices and, over all the spectra, for a change of channel", "least_change_taken_as_resolved": "0.45 eV"}}, "failed": {"a barrier's change between two contacts, against spectra": "an error in a change of 0.23 eV, against a bar of 0.40 and 0.20 for predicting no change, though it beat that against devices"}}, "limits": "This is an ideal, clean and static contact to an undoped sheet, unlike a metal that is evaporated straight onto one. The free sheet's edges are moved rigidly, which leaves out the contact's screening of the gap and the mixing of their states. Barriers read from transistors can be far lower. Only pure Fe, Co and Ni have spin, and no charge density wave is looked for. The sheet can shift one thin slab's work function by up to about 0.3 eV.", "caution": "Some of these results are doubtful; see the notes after them.", "definitions": "The electron barrier is the sheet's conduction edge less the Fermi level, and the hole barrier the Fermi level less its valence edge. The spacing is between the two facing planes of atoms. The work of separation parts the two without letting either relax.", "free_sheet": {"structure": "2H", "lattice_A": [3.172, 3.172], "ionisation_energy_eV": 6.305, "electron_affinity_eV": 4.228}, "values": {"electron_barrier_eV": 0.466, "hole_barrier_eV": 1.612, "work_function_of_slab_underside_eV": 4.767, "vacuum_level_change_on_adding_sheet_eV": -0.057, "rigid_work_of_separation_J_per_m2": 0.66, "spacing_between_outer_planes_A": 2.475}, "cells": [{"contact_thickness": "5 planes", "contact_strains": [0.0345, -0.0299], "area_A2": 95.87, "weight": 0.5, "values": {"electron_barrier_eV": 0.473, "hole_barrier_eV": 1.604, "work_function_of_slab_underside_eV": 4.73, "vacuum_level_change_on_adding_sheet_eV": -0.014, "rigid_work_of_separation_J_per_m2": 0.718, "spacing_between_outer_planes_A": 2.474}, "largest_force_eV_per_A": 0.04, "structure_from_learned_potential": {"cell_A": [[-1.586, 8.242, 0.0], [-11.103, -2.747, 0.0], [0.0, 0.0, 28.292]], "symbols": ["Mo", "S", "S", "Mo", "S", "S", "Mo", "S", "S", "Mo", "S", "S", "Mo", "S", "S", "Mo", "S", "S", "Mo", "S", "S", "Mo", "S", "S", "Mo", "S", "S", "Mo", "S", "S", "Mo", "S", "S", "Zn", "Zn", "Zn", "Zn", "Zn", "Zn", "Zn", "Zn", "Cu", "Cu", "Cu", "Cu", "Cu", "Cu", "Cu", "Cu", "Zn", "Zn", "Zn", "Zn", "Zn", "Zn", "Zn", "Zn", "Cu", "Cu", "Cu", "Cu", "Cu", "Cu", "Cu", "Cu", "Zn", "Zn", "Zn", "Zn", "Zn", "Zn", "Zn", "Zn", "Cu", "Cu", "Cu", "Cu", "Cu", "Cu", "Cu", "Cu", "Zn", "Zn", "Zn", "Zn", "Zn", "Zn", "Zn", "Zn", "Cu", "Cu", "Cu", "Cu", "Cu", "Cu", "Cu", "Cu", "Zn", "Zn", "Zn", "Zn", "Zn", "Zn", "Zn", "Zn", "Cu", "Cu", "Cu", "Cu", "Cu", "Cu", "Cu", "Cu"], "positions_A": [[-9.376, 0.677, 19.712], [-9.394, 2.501, 21.289], [-9.39, 2.498, 18.17], [-10.982, 3.415, 19.713], [-10.971, 5.251, 21.274], [-10.978, 5.235, 18.147], [-6.205, 0.688, 19.72], [-6.212, 2.515, 21.292], [-6.217, 2.509, 18.172], [-7.807, 3.415, 19.717], [-7.81, 5.26, 21.264], [-7.827, 5.231, 18.127], [-9.393, 6.166, 19.697], [-9.382, 7.996, 21.271], [-9.36, 8.023, 18.134], [-3.032, 0.681, 19.715], [-3.037, 2.52, 21.272], [-3.025, 2.506, 18.148], [-4.635, 3.424, 19.705], [-4.652, 5.262, 21.259], [-4.666, 5.251, 18.121], [-6.236, 6.176, 19.694], [-6.21, 7.998, 21.276], [-6.21, 8.04, 18.146], [0.132, 0.663, 19.706], [0.13, 2.506, 21.263], [0.165, 2.498, 18.13], [-1.453, 3.428, 19.697], [-1.473, 5.252, 21.269], [-1.478, 5.258, 18.135], [-3.062, 6.174, 19.702], [-3.04, 7.996, 21.282], [-3.047, 8.008, 18.159], [-0.763, 4.133, 15.377], [-0.029, -0.0, 15.392], [-3.6, 3.409, 15.4], [-2.746, -0.694, 15.406], [-6.359, 2.734, 15.482], [-5.536, -1.37, 15.385], [-9.098, 2.089, 15.466], [-8.356, -2.043, 15.381], [-1.806, 1.734, 15.701], [-2.542, 5.794, 15.71], [-4.571, 0.961, 15.719], [-5.301, 5.168, 15.758], [-7.378, 0.283, 15.76], [-8.098, 4.559, 15.747], [-10.165, -0.348, 15.76], [-10.887, 3.844, 15.697], [-1.19, 6.181, 13.672], [-0.396, 2.06, 13.672], [-3.965, 5.495, 13.672], [-3.172, 1.374, 13.672], [-6.741, 4.808, 13.672], [-5.948, 0.687, 13.672], [-9.517, 4.121, 13.672], [-8.724, 0.0, 13.672], [-2.181, 3.778, 13.267], [-1.388, -0.343, 13.267], [-4.957, 3.091, 13.267], [-4.164, -1.03, 13.267], [-7.732, 2.404, 13.267], [-6.939, -1.717, 13.267], [-10.508, 1.717, 13.267], [-9.715, -2.404, 13.267], [0.0, 0.0, 11.198], [-0.793, 4.121, 11.198], [-2.776, -0.687, 11.198], [-3.569, 3.434, 11.198], [-5.552, -1.374, 11.198], [-6.345, 2.747, 11.198], [-8.327, -2.06, 11.198], [-9.12, 2.06, 11.198], [-2.578, 5.838, 11.603], [-1.784, 1.717, 11.603], [-5.353, 5.151, 11.603], [-4.56, 1.03, 11.603], [-8.129, 4.464, 11.603], [-7.336, 0.343, 11.603], [-10.905, 3.778, 11.603], [-10.112, -0.343, 11.603], [-0.396, 2.06, 9.466], [-1.19, 6.181, 9.466], [-3.172, 1.374, 9.466], [-3.965, 5.495, 9.466], [-5.948, 0.687, 9.466], [-6.741, 4.808, 9.466], [-8.724, 0.0, 9.466], [-9.517, 4.121, 9.466], [-1.388, -0.343, 9.1], [-2.181, 3.778, 9.1], [-4.164, -1.03, 9.1], [-4.957, 3.091, 9.1], [-6.939, -1.717, 9.1], [-7.732, 2.404, 9.1], [-9.715, -2.404, 9.1], [-10.508, 1.717, 9.1], [-0.793, 4.121, 7.0], [0.0, 0.0, 7.0], [-3.569, 3.434, 7.0], [-2.776, -0.687, 7.0], [-6.345, 2.747, 7.0], [-5.552, -1.374, 7.0], [-9.12, 2.06, 7.0], [-8.327, -2.06, 7.0], [-1.784, 1.717, 7.375], [-2.578, 5.838, 7.375], [-4.56, 1.03, 7.375], [-5.353, 5.151, 7.375], [-7.336, 0.343, 7.375], [-8.129, 4.464, 7.375], [-10.112, -0.343, 7.375], [-10.905, 3.778, 7.375]]}, "structure_after_dft": {"cell_A": [[-1.586, 8.242, 0.0], [-11.103, -2.747, 0.0], [0.0, 0.0, 28.292]], "symbols": ["Mo", "S", "S", "Mo", "S", "S", "Mo", "S", "S", "Mo", "S", "S", "Mo", "S", "S", "Mo", "S", "S", "Mo", "S", "S", "Mo", "S", "S", "Mo", "S", "S", "Mo", "S", "S", "Mo", "S", "S", "Zn", "Zn", "Zn", "Zn", "Zn", "Zn", "Zn", "Zn", "Cu", "Cu", "Cu", "Cu", "Cu", "Cu", "Cu", "Cu", "Zn", "Zn", "Zn", "Zn", "Zn", "Zn", "Zn", "Zn", "Cu", "Cu", "Cu", "Cu", "Cu", "Cu", "Cu", "Cu", "Zn", "Zn", "Zn", "Zn", "Zn", "Zn", "Zn", "Zn", "Cu", "Cu", "Cu", "Cu", "Cu", "Cu", "Cu", "Cu", "Zn", "Zn", "Zn", "Zn", "Zn", "Zn", "Zn", "Zn", "Cu", "Cu", "Cu", "Cu", "Cu", "Cu", "Cu", "Cu", "Zn", "Zn", "Zn", "Zn", "Zn", "Zn", "Zn", "Zn", "Cu", "Cu", "Cu", "Cu", "Cu", "Cu", "Cu", "Cu"], "positions_A": [[-9.373, 0.673, 19.644], [-9.413, 2.506, 21.2], [-9.375, 2.483, 18.082], [-10.989, 3.414, 19.614], [-10.983, 5.245, 21.17], [-10.976, 5.239, 18.036], [-6.207, 0.697, 19.659], [-6.213, 2.528, 21.217], [-6.223, 2.52, 18.097], [-7.813, 3.422, 19.655], [-7.821, 5.268, 21.189], [-7.835, 5.226, 18.045], [-9.395, 6.17, 19.618], [-9.383, 7.992, 21.198], [-9.35, 8.04, 18.06], [-3.043, 0.693, 19.634], [-3.032, 2.529, 21.179], [-3.036, 2.519, 18.037], [-4.642, 3.438, 19.638], [-4.656, 5.276, 21.179], [-4.7, 5.257, 18.044], [-6.248, 6.185, 19.624], [-6.205, 8.009, 21.197], [-6.227, 8.06, 18.048], [0.127, 0.667, 19.614], [0.122, 2.498, 21.172], [0.184, 2.5, 18.034], [-1.453, 3.428, 19.605], [-1.481, 5.255, 21.16], [-1.498, 5.257, 18.021], [-3.079, 6.177, 19.612], [-3.046, 8.001, 21.178], [-3.071, 8.015, 18.048], [-0.756, 4.133, 15.392], [-0.035, -0.011, 15.41], [-3.586, 3.388, 15.442], [-2.725, -0.709, 15.43], [-6.352, 2.719, 15.525], [-5.533, -1.37, 15.404], [-9.109, 2.1, 15.506], [-8.37, -2.047, 15.404], [-1.799, 1.717, 15.658], [-2.521, 5.777, 15.691], [-4.564, 0.935, 15.704], [-5.278, 5.157, 15.75], [-7.412, 0.268, 15.759], [-8.084, 4.572, 15.743], [-10.189, -0.355, 15.749], [-10.894, 3.854, 15.652], [-1.19, 6.181, 13.663], [-0.396, 2.06, 13.663], [-3.965, 5.495, 13.663], [-3.172, 1.374, 13.663], [-6.741, 4.808, 13.663], [-5.948, 0.687, 13.663], [-9.517, 4.121, 13.663], [-8.724, 0.0, 13.663], [-2.181, 3.778, 13.324], [-1.388, -0.343, 13.324], [-4.957, 3.091, 13.324], [-4.164, -1.03, 13.324], [-7.732, 2.404, 13.324], [-6.939, -1.717, 13.324], [-10.508, 1.717, 13.324], [-9.715, -2.404, 13.324], [0.0, 0.0, 11.264], [-0.793, 4.121, 11.264], [-2.776, -0.687, 11.264], [-3.569, 3.434, 11.264], [-5.552, -1.374, 11.264], [-6.345, 2.747, 11.264], [-8.327, -2.06, 11.264], [-9.12, 2.06, 11.264], [-2.578, 5.838, 11.609], [-1.784, 1.717, 11.609], [-5.353, 5.151, 11.609], [-4.56, 1.03, 11.609], [-8.129, 4.464, 11.609], [-7.336, 0.343, 11.609], [-10.905, 3.778, 11.609], [-10.112, -0.343, 11.609], [-0.396, 2.06, 9.491], [-1.19, 6.181, 9.491], [-3.172, 1.374, 9.491], [-3.965, 5.495, 9.491], [-5.948, 0.687, 9.491], [-6.741, 4.808, 9.491], [-8.724, 0.0, 9.491], [-9.517, 4.121, 9.491], [-1.388, -0.343, 9.177], [-2.181, 3.778, 9.177], [-4.164, -1.03, 9.177], [-4.957, 3.091, 9.177], [-6.939, -1.717, 9.177], [-7.732, 2.404, 9.177], [-9.715, -2.404, 9.177], [-10.508, 1.717, 9.177], [-0.793, 4.121, 7.089], [0.0, 0.0, 7.089], [-3.569, 3.434, 7.089], [-2.776, -0.687, 7.089], [-6.345, 2.747, 7.089], [-5.552, -1.374, 7.089], [-9.12, 2.06, 7.089], [-8.327, -2.06, 7.089], [-1.784, 1.717, 7.425], [-2.578, 5.838, 7.425], [-4.56, 1.03, 7.425], [-5.353, 5.151, 7.425], [-7.336, 0.343, 7.425], [-8.129, 4.464, 7.425], [-10.112, -0.343, 7.425], [-10.905, 3.778, 7.425]]}}, {"contact_thickness": "6 planes", "contact_strains": [0.0345, -0.0299], "area_A2": 95.87, "weight": 0.5, "values": {"electron_barrier_eV": 0.459, "hole_barrier_eV": 1.619, "work_function_of_slab_underside_eV": 4.805, "vacuum_level_change_on_adding_sheet_eV": -0.101, "rigid_work_of_separation_J_per_m2": 0.602, "spacing_between_outer_planes_A": 2.476}, "largest_force_eV_per_A": 0.035, "structure_from_learned_potential": {"cell_A": [[-1.586, 8.242, 0.0], [-11.103, -2.747, 0.0], [0.0, 0.0, 30.564]], "symbols": ["Mo", "S", "S", "Mo", "S", "S", "Mo", "S", "S", "Mo", "S", "S", "Mo", "S", "S", "Mo", "S", "S", "Mo", "S", "S", "Mo", "S", "S", "Mo", "S", "S", "Mo", "S", "S", "Mo", "S", "S", "Zn", "Zn", "Zn", "Zn", "Zn", "Zn", "Zn", "Zn", "Cu", "Cu", "Cu", "Cu", "Cu", "Cu", "Cu", "Cu", "Zn", "Zn", "Zn", "Zn", "Zn", "Zn", "Zn", "Zn", "Cu", "Cu", "Cu", "Cu", "Cu", "Cu", "Cu", "Cu", "Zn", "Zn", "Zn", "Zn", "Zn", "Zn", "Zn", "Zn", "Cu", "Cu", "Cu", "Cu", "Cu", "Cu", "Cu", "Cu", "Zn", "Zn", "Zn", "Zn", "Zn", "Zn", "Zn", "Zn", "Cu", "Cu", "Cu", "Cu", "Cu", "Cu", "Cu", "Cu", "Zn", "Zn", "Zn", "Zn", "Zn", "Zn", "Zn", "Zn", "Cu", "Cu", "Cu", "Cu", "Cu", "Cu", "Cu", "Cu", "Zn", "Zn", "Zn", "Zn", "Zn", "Zn", "Zn", "Zn", "Cu", "Cu", "Cu", "Cu", "Cu", "Cu", "Cu", "Cu"], "positions_A": [[-9.871, 0.277, 21.994], [-9.872, 2.116, 23.557], [-9.853, 2.11, 20.444], [-11.459, 3.035, 21.988], [-11.466, 4.862, 23.56], [-11.468, 4.863, 20.434], [-6.705, 0.28, 21.988], [-6.696, 2.116, 23.557], [-6.686, 2.129, 20.441], [-8.28, 3.037, 21.993], [-8.289, 4.864, 23.562], [-8.29, 4.857, 20.419], [-9.876, 5.775, 21.992], [-9.871, 7.607, 23.561], [-9.878, 7.604, 20.437], [-3.54, 0.289, 21.987], [-3.528, 2.119, 23.56], [-3.524, 2.138, 20.435], [-5.108, 3.046, 21.992], [-5.116, 4.873, 23.558], [-5.117, 4.87, 20.415], [-6.707, 5.773, 21.987], [-6.708, 7.608, 23.554], [-6.72, 7.601, 20.435], [-0.364, 0.286, 21.992], [-0.357, 2.115, 23.564], [-0.354, 2.119, 20.437], [-1.938, 3.036, 21.993], [-1.945, 4.872, 23.555], [-1.929, 4.863, 20.432], [-3.536, 5.779, 21.982], [-3.542, 7.609, 23.553], [-3.55, 7.611, 20.435], [-0.798, 4.146, 17.868], [0.006, -0.02, 17.858], [-3.57, 3.398, 17.876], [-2.758, -0.681, 17.886], [-6.366, 2.716, 17.896], [-5.534, -1.326, 17.884], [-9.141, 2.069, 17.892], [-8.325, -2.024, 17.856], [-1.76, 1.721, 17.456], [-2.592, 5.826, 17.453], [-4.549, 1.036, 17.445], [-5.352, 5.136, 17.552], [-7.363, 0.349, 17.446], [-8.117, 4.494, 17.548], [-10.141, -0.348, 17.456], [-10.881, 3.8, 17.451], [-1.19, 6.181, 15.393], [-0.396, 2.06, 15.393], [-3.965, 5.495, 15.393], [-3.172, 1.374, 15.393], [-6.741, 4.808, 15.393], [-5.948, 0.687, 15.393], [-9.517, 4.121, 15.393], [-8.724, 0.0, 15.393], [-2.181, 3.778, 15.82], [-1.388, -0.343, 15.82], [-4.957, 3.091, 15.82], [-4.164, -1.03, 15.82], [-7.732, 2.404, 15.82], [-6.939, -1.717, 15.82], [-10.508, 1.717, 15.82], [-9.715, -2.404, 15.82], [0.0, 0.0, 13.683], [-0.793, 4.121, 13.683], [-2.776, -0.687, 13.683], [-3.569, 3.434, 13.683], [-5.552, -1.374, 13.683], [-6.345, 2.747, 13.683], [-8.327, -2.06, 13.683], [-9.12, 2.06, 13.683], [-2.578, 5.838, 13.276], [-1.784, 1.717, 13.276], [-5.353, 5.151, 13.276], [-4.56, 1.03, 13.276], [-8.129, 4.464, 13.276], [-7.336, 0.343, 13.276], [-10.905, 3.778, 13.276], [-10.112, -0.343, 13.276], [-0.396, 2.06, 11.205], [-1.19, 6.181, 11.205], [-3.172, 1.374, 11.205], [-3.965, 5.495, 11.205], [-5.948, 0.687, 11.205], [-6.741, 4.808, 11.205], [-8.724, 0.0, 11.205], [-9.517, 4.121, 11.205], [-1.388, -0.343, 11.598], [-2.181, 3.778, 11.598], [-4.164, -1.03, 11.598], [-4.957, 3.091, 11.598], [-6.939, -1.717, 11.598], [-7.732, 2.404, 11.598], [-9.715, -2.404, 11.598], [-10.508, 1.717, 11.598], [-0.793, 4.121, 9.462], [0.0, 0.0, 9.462], [-3.569, 3.434, 9.462], [-2.776, -0.687, 9.462], [-6.345, 2.747, 9.462], [-5.552, -1.374, 9.462], [-9.12, 2.06, 9.462], [-8.327, -2.06, 9.462], [-1.784, 1.717, 9.101], [-2.578, 5.838, 9.101], [-4.56, 1.03, 9.101], [-5.353, 5.151, 9.101], [-7.336, 0.343, 9.101], [-8.129, 4.464, 9.101], [-10.112, -0.343, 9.101], [-10.905, 3.778, 9.101], [-1.19, 6.181, 7.0], [-0.396, 2.06, 7.0], [-3.965, 5.495, 7.0], [-3.172, 1.374, 7.0], [-6.741, 4.808, 7.0], [-5.948, 0.687, 7.0], [-9.517, 4.121, 7.0], [-8.724, 0.0, 7.0], [-2.181, 3.778, 7.369], [-1.388, -0.343, 7.369], [-4.957, 3.091, 7.369], [-4.164, -1.03, 7.369], [-7.732, 2.404, 7.369], [-6.939, -1.717, 7.369], [-10.508, 1.717, 7.369], [-9.715, -2.404, 7.369]]}, "structure_after_dft": {"cell_A": [[-1.586, 8.242, 0.0], [-11.103, -2.747, 0.0], [0.0, 0.0, 30.564]], "symbols": ["Mo", "S", "S", "Mo", "S", "S", "Mo", "S", "S", "Mo", "S", "S", "Mo", "S", "S", "Mo", "S", "S", "Mo", "S", "S", "Mo", "S", "S", "Mo", "S", "S", "Mo", "S", "S", "Mo", "S", "S", "Zn", "Zn", "Zn", "Zn", "Zn", "Zn", "Zn", "Zn", "Cu", "Cu", "Cu", "Cu", "Cu", "Cu", "Cu", "Cu", "Zn", "Zn", "Zn", "Zn", "Zn", "Zn", "Zn", "Zn", "Cu", "Cu", "Cu", "Cu", "Cu", "Cu", "Cu", "Cu", "Zn", "Zn", "Zn", "Zn", "Zn", "Zn", "Zn", "Zn", "Cu", "Cu", "Cu", "Cu", "Cu", "Cu", "Cu", "Cu", "Zn", "Zn", "Zn", "Zn", "Zn", "Zn", "Zn", "Zn", "Cu", "Cu", "Cu", "Cu", "Cu", "Cu", "Cu", "Cu", "Zn", "Zn", "Zn", "Zn", "Zn", "Zn", "Zn", "Zn", "Cu", "Cu", "Cu", "Cu", "Cu", "Cu", "Cu", "Cu", "Zn", "Zn", "Zn", "Zn", "Zn", "Zn", "Zn", "Zn", "Cu", "Cu", "Cu", "Cu", "Cu", "Cu", "Cu", "Cu"], "positions_A": [[-9.872, 0.269, 21.728], [-9.884, 2.103, 23.29], [-9.84, 2.108, 20.182], [-11.464, 3.029, 21.723], [-11.469, 4.863, 23.268], [-11.456, 4.837, 20.128], [-6.704, 0.282, 21.753], [-6.691, 2.12, 23.312], [-6.684, 2.133, 20.198], [-8.278, 3.034, 21.757], [-8.306, 4.866, 23.303], [-8.27, 4.832, 20.146], [-9.871, 5.769, 21.716], [-9.884, 7.594, 23.289], [-9.86, 7.615, 20.147], [-3.548, 0.297, 21.748], [-3.517, 2.133, 23.295], [-3.546, 2.134, 20.15], [-5.108, 3.054, 21.751], [-5.117, 4.879, 23.309], [-5.136, 4.885, 20.15], [-6.713, 5.773, 21.753], [-6.708, 7.612, 23.312], [-6.726, 7.601, 20.189], [-0.363, 0.288, 21.712], [-0.364, 2.112, 23.274], [-0.36, 2.12, 20.124], [-1.944, 3.041, 21.719], [-1.945, 4.867, 23.279], [-1.952, 4.883, 20.129], [-3.546, 5.783, 21.737], [-3.53, 7.623, 23.285], [-3.577, 7.61, 20.175], [-0.778, 4.133, 17.698], [-0.011, -0.03, 17.692], [-3.564, 3.396, 17.713], [-2.751, -0.706, 17.745], [-6.386, 2.723, 17.753], [-5.513, -1.329, 17.742], [-9.151, 2.073, 17.748], [-8.327, -2.012, 17.688], [-1.763, 1.708, 17.587], [-2.573, 5.781, 17.621], [-4.544, 1.045, 17.58], [-5.341, 5.105, 17.769], [-7.371, 0.343, 17.586], [-8.124, 4.534, 17.762], [-10.16, -0.368, 17.596], [-10.88, 3.841, 17.603], [-1.19, 6.181, 15.581], [-0.396, 2.06, 15.581], [-3.965, 5.495, 15.581], [-3.172, 1.374, 15.581], [-6.741, 4.808, 15.581], [-5.948, 0.687, 15.581], [-9.517, 4.121, 15.581], [-8.724, 0.0, 15.581], [-2.181, 3.778, 15.695], [-1.388, -0.343, 15.695], [-4.957, 3.091, 15.695], [-4.164, -1.03, 15.695], [-7.732, 2.404, 15.695], [-6.939, -1.717, 15.695], [-10.508, 1.717, 15.695], [-9.715, -2.404, 15.695], [0.0, 0.0, 13.644], [-0.793, 4.121, 13.644], [-2.776, -0.687, 13.644], [-3.569, 3.434, 13.644], [-5.552, -1.374, 13.644], [-6.345, 2.747, 13.644], [-8.327, -2.06, 13.644], [-9.12, 2.06, 13.644], [-2.578, 5.838, 13.499], [-1.784, 1.717, 13.499], [-5.353, 5.151, 13.499], [-4.56, 1.03, 13.499], [-8.129, 4.464, 13.499], [-7.336, 0.343, 13.499], [-10.905, 3.778, 13.499], [-10.112, -0.343, 13.499], [-0.396, 2.06, 11.432], [-1.19, 6.181, 11.432], [-3.172, 1.374, 11.432], [-3.965, 5.495, 11.432], [-5.948, 0.687, 11.432], [-6.741, 4.808, 11.432], [-8.724, 0.0, 11.432], [-9.517, 4.121, 11.432], [-1.388, -0.343, 11.61], [-2.181, 3.778, 11.61], [-4.164, -1.03, 11.61], [-4.957, 3.091, 11.61], [-6.939, -1.717, 11.61], [-7.732, 2.404, 11.61], [-9.715, -2.404, 11.61], [-10.508, 1.717, 11.61], [-0.793, 4.121, 9.532], [0.0, 0.0, 9.532], [-3.569, 3.434, 9.532], [-2.776, -0.687, 9.532], [-6.345, 2.747, 9.532], [-5.552, -1.374, 9.532], [-9.12, 2.06, 9.532], [-8.327, -2.06, 9.532], [-1.784, 1.717, 9.341], [-2.578, 5.838, 9.341], [-4.56, 1.03, 9.341], [-5.353, 5.151, 9.341], [-7.336, 0.343, 9.341], [-8.129, 4.464, 9.341], [-10.112, -0.343, 9.341], [-10.905, 3.778, 9.341], [-1.19, 6.181, 7.231], [-0.396, 2.06, 7.231], [-3.965, 5.495, 7.231], [-3.172, 1.374, 7.231], [-6.741, 4.808, 7.231], [-5.948, 0.687, 7.231], [-9.517, 4.121, 7.231], [-8.724, 0.0, 7.231], [-2.181, 3.778, 7.494], [-1.388, -0.343, 7.494], [-4.957, 3.091, 7.494], [-4.164, -1.03, 7.494], [-7.732, 2.404, 7.494], [-6.939, -1.717, 7.494], [-10.508, 1.717, 7.494], [-9.715, -2.404, 7.494]]}}], "notes_on_the_results": {"notes": ["some of the sheet's atoms lie about a bond's length from the contact's, so mixed states may lie in its gap"]}, "run_times": ["starting structure from the learned potential PET-MAD, 2 runs (113 to 129 atoms): 115 to 144 s each on 16 vCPUs (AMD EPYC).", "r²SCAN+rVV10 relaxation in our DFT code, 2 runs (113 to 129 atoms): 462 to 626 s each on 60 vCPUs (AMD EPYC).", "r²SCAN+rVV10 single point in our DFT code, 2 runs (113 to 129 atoms): 217 to 241 s each on 60 vCPUs (AMD EPYC).", "r²SCAN+rVV10 single points on the whole and its two parts in our DFT code, 2 runs (113 to 129 atoms): 150 to 283 s each on 60 vCPUs (AMD EPYC)."]}